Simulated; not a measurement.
{"material": "amorphous SiO₂/largely crystalline HfO₂ with an oxide layer of 50% W and 50% Yb, at 10.9×10¹⁴ cations/cm²", "family": "thinner and thicker dipole layers between amorphous silica and largely crystalline hafnia", "design": {"dopant": "Yb", "codopant": "W", "share": 50, "cations": 12}, "added_cations_1e14_per_cm2": {"W": 5.44, "Yb": 5.44}, "method": "Learned potentials made this structure. NEP89 quenched the two films, and PET-MAD relaxed them, and then, with every mass set to 25 u, melted the middle of the stack at 5000 K, held it at 3200 K for 4.5 ps, cooled it to 1400 K in 9 ps and then to 100 K, and relaxed it. r²SCAN in VASP at 420 eV (PAW, Γ point, dipole correction) then relaxed it for up to 12 steps, towards 0.12 eV/Å. Atoms tagged 0 stayed where the potentials put them, and those tagged 2 moved as one body. A threshold shift is the vacuum step of a blank, which is the same stack with a layer of HfO₂, less this stack's. The learned potential is poor for open 4f shells, so it melted Lu in place of Yb, and only the DFT relaxation tells the two apart. There Yb is trivalent, with its 4f electrons held in the core, so their levels are left out of the gap. Our DFT code has no PAW file of Eu, Gd or Yb with 4f in the core, so VASP calculated these cells. The undoped ones are our DFT code's. The blank's layer has as many cations as this one. What HSE06 adds to the blank is taken from a blank with eight. No cell was tested for whether bonds still join the silica to the hafnia.", "check_against_measurements": "At this dose the method failed its check. With La, Al and Y, mean shifts from the blank were 0.37 V off, where predicting no shift gives 0.29, though the three came out in the measured order. From the stack with no layer, which wasn't the check's zero, they were 0.20 V off. The measured values were interpolated or scaled from other doses, and the other elements and quantities are unchecked at this one. No measured shift was compared for W. No measured shift was compared for Yb.", "limits": "There is no silicon channel, gate metal or fixed charge, and the layer was put at the interface by hand. The potentials have no explicit long-range electrostatics. PET-MAD's energies favour large dipoles more than r²SCAN's do, so it probably exaggerates differences between layers. The slab's free faces can set its gap. The melt's height is fixed by an assumed volume for each oxide, which the added thickness mostly repeats.", "note": "This is one small glass. Its step scatters from glass to glass by 0.6 to 1.2 V, depending on the layer, so only the mean of many is a prediction. A state's shares are of its weight inside VASP's PAW spheres, and another division would give other shares.", "zero_of_the_shifts": "The blank only adds HfO₂ to HfO₂, which should shift nothing, yet its vacuum step lies 0.41 ± 0.05 V from that of the stack with no layer, for an unknown cause. So the zero of these shifts is unsure by about that much, and those from the blank were mostly more negative than the measured ones. This layer's mean shift is negative from the blank and positive from the stack with no layer, so the calculation doesn't show which way it moves a threshold.", "threshold_shift_of_all_cells_V": {"mean": -0.281, "standard_error": 0.092, "cells": 128, "mean_from_the_stack_with_no_layer": 0.129}, "r2SCAN": {"vacuum_step_hafnia_less_silica_eV": -1.703, "slab_gap_eV": 2.718, "highest_filled_state_shares": {"Si": 0.0, "O": 0.92, "Hf": 0.0, "W": 0.01, "Yb": 0.07}, "lowest_empty_state_shares": {"Si": 0.0, "O": 0.21, "Hf": 0.11, "W": 0.66, "Yb": 0.01}, "threshold_shift_V": 0.657, "largest_force_left_eV_per_angstrom": 0.143, "dopants": {"W": {"effective_coordination_number": 4.35, "oxygen_bond_angstrom": 1.838, "share_of_its_oxygens_on_Si": 0.18, "share_of_its_oxygens_on_Hf": 0.43}, "Yb": {"effective_coordination_number": 5.23, "oxygen_bond_angstrom": 2.205, "share_of_its_oxygens_on_Si": 0.47, "share_of_its_oxygens_on_Hf": 0.3}}, "Si_O_Si_bridges": 39, "oxygens_on_one_Si": 18, "O_O_bonds": 0}, "structure_from_the_learned_potentials": {"cell_angstrom": [10.5, 10.5, 32.0], "elements": "Si O O Si Si Si Si O O Si Si O Si O O O O O O Si O O Si O O O O Si O Si O Si O O O O O O Si O O O Si O Si O Si Si O Si O Si Si O O Si O O O O O O O Si O Si O O O O O O O O O Hf Hf Hf O O O Hf O Hf O Hf O Hf Hf Hf O O O Hf O O Hf Hf O O Hf Hf O O O Hf O O Hf O O Hf O O O O O Hf Hf O O Hf O O Hf O O Hf Hf O O O O O O O O O O O Hf O O O O O O O W O Yb O O O O O Yb Yb O W W O O O O O O O Yb O O O W O W O O O Yb W Yb O O", "tags": "000110000011010101110110011001011111011101001111100011011110010010101010121212222212222122112112112121211122111211212122112212222111211211211122111111111111111111111111111111111111111", "positions_angstrom": [[0.76, 0.581, 6.08], [4.452, 4.374, 8.246], [8.65, 3.185, 6.969], [0.356, 4.694, 13.787], [9.941, 2.398, 12.437], [4.683, 7.5, 6.779], [5.706, 1.906, 6.172], [0.191, 9.733, 6.786], [2.17, 0.05, 5.427], [8.631, 1.666, 6.38], [6.534, 6.578, 10.796], [4.941, 6.769, 10.511], [9.533, 9.768, 7.929], [8.679, 8.822, 13.732], [4.379, 6.017, 6.166], [8.836, 1.984, 13.493], [1.183, 1.844, 7.005], [3.842, 1.329, 9.906], [9.041, 3.499, 11.532], [6.746, 0.529, 10.761], [5.341, 3.475, 5.908], [4.495, 0.162, 14.693], [8.933, 4.836, 10.599], [3.704, 10.429, 7.682], [3.813, 7.754, 8.135], [0.181, 7.202, 16.558], [0.691, 3.32, 12.937], [9.352, 4.511, 7.573], [2.787, 3.875, 6.269], [6.67, 6.171, 15.286], [4.206, 8.718, 5.789], [3.347, 6.889, 19.298], [10.352, 10.062, 9.303], [6.068, 1.983, 11.142], [6.899, 10.064, 12.046], [0.696, 9.416, 15.572], [7.197, 1.58, 5.629], [4.321, 3.325, 17.072], [3.278, 4.26, 9.376], [9.738, 6.158, 10.943], [8.646, 0.603, 7.622], [3.931, 3.697, 10.761], [1.56, 3.396, 7.216], [2.054, 3.38, 8.762], [3.516, 7.175, 9.709], [5.552, 7.395, 15.54], [9.649, 0.08, 10.657], [4.419, 2.204, 11.153], [2.465, 8.0, 10.594], [7.62, 7.162, 7.928], [9.89, 1.242, 5.386], [4.726, 0.668, 8.712], [4.498, 1.772, 14.227], [0.934, 4.487, 15.339], [8.622, 8.436, 7.925], [7.967, 8.853, 12.352], [7.233, 7.017, 9.433], [4.04, 1.774, 12.645], [0.962, 6.037, 13.155], [9.582, 4.357, 9.169], [0.354, 4.46, 6.937], [7.118, 7.534, 11.95], [4.675, 0.869, 5.452], [4.265, 4.461, 6.621], [5.846, 10.328, 9.582], [3.661, 10.243, 6.057], [2.717, 5.744, 9.586], [8.454, 5.859, 7.344], [2.256, 10.129, 20.66], [5.608, 1.663, 7.789], [7.267, 5.08, 10.97], [6.298, 7.531, 7.041], [4.741, 4.859, 22.865], [6.385, 1.602, 26.611], [4.713, 8.735, 22.902], [4.947, 1.601, 25.085], [3.668, 3.37, 18.99], [10.202, 5.096, 25.081], [6.059, 10.35, 24.798], [8.83, 5.095, 26.549], [3.533, 6.856, 24.606], [10.197, 1.6, 25.082], [2.106, 4.13, 17.825], [4.944, 8.602, 25.091], [3.531, 10.354, 24.603], [7.532, 10.349, 26.183], [8.791, 3.34, 24.598], [3.546, 6.876, 22.503], [7.535, 6.848, 26.184], [7.535, 3.345, 26.181], [7.054, 2.851, 21.49], [0.119, 8.457, 19.23], [3.574, 8.606, 26.563], [0.867, 5.09, 21.352], [7.571, 5.258, 21.997], [8.785, 6.85, 24.599], [3.452, 10.42, 22.463], [8.75, 10.288, 22.465], [1.133, 8.601, 26.61], [9.964, 5.126, 22.968], [2.282, 6.85, 26.188], [8.744, 3.457, 22.458], [6.068, 3.349, 24.79], [2.152, 3.622, 20.678], [7.507, 8.592, 22.684], [3.338, 3.23, 22.518], [0.818, 3.348, 24.79], [6.39, 5.097, 26.611], [1.037, 1.636, 20.568], [6.842, 5.02, 16.458], [2.295, 6.784, 20.656], [2.284, 3.348, 26.184], [3.168, 8.364, 15.56], [2.491, 1.629, 19.162], [0.811, 6.85, 24.797], [6.816, 9.666, 15.613], [0.809, 10.351, 24.797], [8.632, 6.939, 22.44], [2.28, 10.352, 26.187], [8.826, 8.6, 26.554], [5.254, 6.744, 21.38], [3.599, 10.362, 19.024], [3.575, 1.601, 26.56], [3.54, 3.347, 24.602], [5.806, 4.815, 21.014], [6.06, 6.851, 24.8], [1.138, 5.098, 26.61], [10.196, 8.601, 25.083], [4.951, 5.098, 25.087], [2.264, 8.522, 22.641], [6.146, 3.699, 19.243], [10.028, 8.595, 22.887], [8.781, 10.351, 24.596], [2.225, 5.17, 22.762], [4.602, 3.045, 20.923], [6.386, 8.6, 26.614], [4.924, 1.518, 18.791], [9.289, 5.782, 18.522], [1.133, 1.604, 26.612], [9.445, 1.627, 22.988], [0.848, 8.665, 21.214], [2.075, 1.572, 22.397], [3.579, 5.099, 26.556], [8.825, 1.595, 26.556], [10.271, 1.639, 18.961], [3.442, 5.323, 15.555], [7.416, 1.544, 18.868], [2.111, 9.675, 17.808], [9.923, 1.788, 17.207], [5.916, 2.48, 14.57], [6.007, 8.737, 21.106], [8.236, 8.339, 17.819], [8.818, 3.21, 16.879], [2.5, 7.052, 17.954], [8.253, 0.805, 10.275], [6.446, 5.42, 13.901], [6.462, 3.118, 17.139], [0.696, 7.385, 11.638], [4.162, 5.446, 19.448], [6.282, 1.679, 20.177], [2.666, 3.915, 16.077], [7.858, 7.582, 20.4], [9.117, 0.34, 16.646], [0.003, 1.146, 11.519], [9.25, 4.722, 14.13], [10.289, 10.437, 21.155], [4.827, 0.129, 20.792], [4.822, 9.681, 17.394], [9.057, 8.839, 15.73], [4.166, 8.299, 19.59], [8.123, 6.889, 15.516], [0.941, 2.026, 16.406], [5.146, 9.219, 15.723], [10.202, 3.374, 21.092], [9.113, 7.472, 19.045], [3.224, 2.54, 14.914], [4.566, 1.577, 23.042], [9.35, 9.121, 11.384], [9.39, 5.363, 16.292], [1.714, 8.371, 16.6], [7.424, 3.66, 13.302], [7.259, 0.281, 21.141], [10.197, 6.788, 21.057]]}, "structure_after_r2SCAN": {"cell_angstrom": [10.5, 10.5, 32.0], "elements": "Si O O Si Si Si Si O O Si Si O Si O O O O O O Si O O Si O O O O Si O Si O Si O O O O O O Si O O O Si O Si O Si Si O Si O Si Si O O Si O O O O O O O Si O Si O O O O O O O O O Hf Hf Hf O O O Hf O Hf O Hf O Hf Hf Hf O O O Hf O O Hf Hf O O Hf Hf O O O Hf O O Hf O O Hf O O O O O Hf Hf O O Hf O O Hf O O Hf Hf O O O O O O O O O O O Hf O O O O O O O W O Yb O O O O O Yb Yb O W W O O O O O O O Yb O O O W O W O O O Yb W Yb O O", "tags": "000110000011010101110110011001011111011101001111100011011110010010101010121212222212222122112112112121211122111211212122112212222111211211211122111111111111111111111111111111111111111", "positions_angstrom": [[0.76, 0.581, 6.08], [4.452, 4.374, 8.246], [8.65, 3.185, 6.969], [0.169, 4.753, 13.758], [9.822, 2.395, 12.472], [4.683, 7.5, 6.779], [5.706, 1.906, 6.172], [0.191, 9.733, 6.786], [2.17, 0.05, 5.427], [8.631, 1.666, 6.38], [6.502, 6.564, 10.782], [4.919, 6.762, 10.482], [9.533, 9.768, 7.929], [8.567, 8.841, 13.745], [4.379, 6.017, 6.166], [8.678, 2.034, 13.511], [1.183, 1.844, 7.005], [3.832, 1.338, 9.897], [8.971, 3.465, 11.501], [6.709, 0.537, 10.774], [5.341, 3.475, 5.908], [4.248, 0.239, 14.711], [8.894, 4.814, 10.591], [3.704, 10.429, 7.682], [3.813, 7.754, 8.135], [-0.121, 7.281, 16.513], [0.543, 3.347, 12.988], [9.352, 4.511, 7.573], [2.787, 3.875, 6.269], [6.379, 6.222, 15.264], [4.206, 8.718, 5.789], [2.958, 6.964, 19.304], [10.323, 10.068, 9.325], [6.028, 1.986, 11.172], [6.841, 10.06, 12.047], [0.409, 9.521, 15.557], [7.197, 1.58, 5.629], [3.993, 3.341, 17.083], [3.271, 4.272, 9.37], [9.674, 6.148, 10.953], [8.646, 0.603, 7.622], [3.918, 3.719, 10.76], [1.56, 3.396, 7.216], [2.054, 3.38, 8.762], [3.499, 7.182, 9.696], [5.266, 7.462, 15.426], [9.602, 0.078, 10.677], [4.381, 2.219, 11.15], [2.45, 8.008, 10.585], [7.62, 7.162, 7.928], [9.89, 1.242, 5.386], [4.726, 0.668, 8.712], [4.298, 1.84, 14.24], [0.663, 4.584, 15.34], [8.622, 8.436, 7.925], [7.899, 8.845, 12.347], [7.236, 6.99, 9.431], [3.954, 1.814, 12.635], [0.848, 6.057, 13.12], [9.582, 4.357, 9.169], [0.354, 4.46, 6.937], [7.069, 7.523, 11.94], [4.675, 0.869, 5.452], [4.265, 4.461, 6.621], [5.829, 10.327, 9.588], [3.661, 10.243, 6.057], [2.696, 5.753, 9.572], [8.454, 5.859, 7.344], [1.855, 10.206, 20.64], [5.608, 1.663, 7.789], [7.224, 5.062, 10.977], [6.298, 7.531, 7.041], [4.288, 4.937, 22.845], [5.896, 1.695, 26.574], [4.266, 8.826, 22.883], [4.458, 1.694, 25.048], [3.298, 3.445, 18.982], [9.714, 5.189, 25.044], [5.57, 10.443, 24.761], [8.341, 5.188, 26.512], [3.045, 6.949, 24.569], [9.708, 1.693, 25.045], [1.806, 4.221, 17.798], [4.456, 8.695, 25.054], [3.043, 10.447, 24.566], [7.044, 10.442, 26.146], [8.303, 3.434, 24.561], [3.102, 6.967, 22.476], [7.046, 6.941, 26.146], [7.047, 3.438, 26.144], [6.642, 2.941, 21.49], [-0.27, 8.539, 19.226], [3.085, 8.699, 26.526], [0.445, 5.178, 21.335], [7.147, 5.338, 21.99], [8.296, 6.944, 24.562], [3.03, 10.516, 22.426], [8.341, 10.38, 22.435], [0.644, 8.694, 26.573], [9.521, 5.225, 22.943], [1.794, 6.944, 26.151], [8.323, 3.552, 22.428], [5.579, 3.442, 24.753], [1.735, 3.716, 20.665], [7.096, 8.68, 22.645], [2.902, 3.321, 22.482], [0.33, 3.441, 24.753], [5.902, 5.19, 26.574], [0.642, 1.742, 20.54], [6.425, 5.145, 16.502], [1.887, 6.852, 20.638], [1.795, 3.441, 26.147], [2.9, 8.446, 15.564], [2.146, 1.71, 19.197], [0.323, 6.943, 24.76], [6.564, 9.703, 15.637], [0.321, 10.444, 24.76], [8.204, 7.026, 22.405], [1.791, 10.445, 26.15], [8.337, 8.693, 26.517], [4.832, 6.821, 21.414], [3.233, 10.436, 19.023], [3.086, 1.694, 26.522], [3.052, 3.44, 24.565], [5.382, 4.901, 21.014], [5.571, 6.944, 24.763], [0.65, 5.191, 26.573], [9.708, 8.694, 25.046], [4.463, 5.191, 25.05], [1.83, 8.597, 22.607], [5.739, 3.78, 19.244], [9.594, 8.688, 22.856], [8.293, 10.444, 24.559], [1.78, 5.261, 22.746], [4.188, 3.132, 20.918], [5.897, 8.693, 26.576], [4.557, 1.581, 18.785], [9.001, 5.831, 18.476], [0.644, 1.697, 26.575], [9.004, 1.717, 22.975], [0.432, 8.782, 21.187], [1.661, 1.659, 22.359], [3.09, 5.192, 26.518], [8.337, 1.688, 26.519], [9.927, 1.812, 18.917], [3.21, 5.367, 15.508], [7.074, 1.648, 18.853], [1.775, 9.76, 17.818], [9.628, 1.9, 17.139], [5.7, 2.546, 14.654], [5.587, 8.799, 21.104], [7.868, 8.364, 17.804], [8.507, 3.319, 16.765], [2.155, 7.122, 17.936], [8.214, 0.807, 10.284], [6.243, 5.414, 13.89], [6.14, 3.227, 17.093], [0.646, 7.404, 11.595], [3.783, 5.524, 19.467], [5.905, 1.76, 20.149], [2.403, 3.969, 16.046], [7.433, 7.604, 20.381], [8.829, 0.42, 16.63], [-0.081, 1.124, 11.598], [9.054, 4.821, 14.042], [9.896, 10.551, 21.149], [4.433, 0.206, 20.799], [4.529, 9.722, 17.425], [8.764, 8.891, 15.751], [3.761, 8.382, 19.626], [7.842, 6.918, 15.5], [0.683, 2.11, 16.371], [4.871, 9.279, 15.731], [9.8, 3.459, 21.101], [8.74, 7.505, 19.05], [2.989, 2.612, 14.855], [4.114, 1.667, 23.024], [9.283, 9.11, 11.383], [9.174, 5.454, 16.238], [1.417, 8.456, 16.58], [7.279, 3.703, 13.264], [6.876, 0.359, 21.114], [9.78, 6.879, 21.038]]}, "run_times": ["melt and quench of 2 cells with the learned potential PET-MAD, 64 runs (183 atoms): 2,363 to 5,221 s each on 4 vCPUs (AMD EPYC, Intel Xeon).", "r²SCAN relaxation in VASP, 128 runs (183 atoms): 1,918 to 6,652 s each on 16 vCPUs (AMD EPYC, Intel Xeon).", "HSE06 single point in VASP, 4 runs (183 atoms): 1,917 to 3,871 s each on 16 vCPUs (AMD EPYC)."]}